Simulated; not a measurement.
{"formula": "Ba16Nb5N19", "space_group": "P-1", "property": "Bader charges", "method": {"name": "r²SCAN, with Bader's analysis of the density", "program": "our DFT code", "known_error": "In our tests on over 100 crystals, our DFT code's and VASP's mean charges of an element differed by 0.01 e in the median, and by about 0.3 e at most, in perchlorates, where our DFT code's match a calculation with all the electrons."}, "notes": ["Sites are numbered by element in the order of the structure's list, and are given only where an element's atoms differ by 0.05 e or more.", "A Bader charge is not an oxidation state: in a salt it's usually smaller, and in an alloy it also counts how the atoms share the space.", "Our own script averages the atoms' charges, and gives any maximum of the density on a bond between two like atoms of a non-metal or metalloid to those atoms.", "The remaining notes are on the crystal's structure and ground state.", "The gap in r²SCAN is typically 20 to 30% too narrow, by our tests."], "structure": {"cell": {"a": 11.016, "b": 11.509, "c": 14.323, "alpha": 104.01, "beta": 101.56, "gamma": 97.86}, "sites": [["Ba", "2i", 0.0076, 0.2327, 0.4191], ["Ba", "2i", 0.0309, 0.7743, 0.2862], ["Ba", "2i", 0.0622, 0.5273, 0.8884], ["Ba", "2i", 0.117, 0.8748, 0.0367], ["Ba", "2i", 0.128, 0.5096, 0.6326], ["Ba", "2i", 0.1297, 0.31, 0.2186], ["Ba", "2i", 0.1584, 0.9999, 0.8089], ["Ba", "2i", 0.1799, 0.0021, 0.5106], ["Ba", "2i", 0.2829, 0.6195, 0.1426], ["Ba", "2i", 0.3458, 0.3362, 0.4905], ["Ba", "2i", 0.3851, 0.1545, 0.1133], ["Ba", "2i", 0.3987, 0.8146, 0.6385], ["Ba", "2i", 0.4177, 0.5167, 0.8949], ["Ba", "2i", 0.4538, 0.8481, 0.3826], ["Ba", "2i", 0.454, 0.4563, 0.3026], ["Ba", "2i", 0.4877, 0.8744, 0.1096], ["Nb", "2i", 0.186, 0.291, 0.9749], ["Nb", "2i", 0.217, 0.5974, 0.4172], ["Nb", "2i", 0.2698, 0.0588, 0.3065], ["Nb", "2i", 0.2836, 0.7546, 0.8546], ["Nb", "2i", 0.2957, 0.2399, 0.7208], ["N", "2i", 0.0283, 0.3485, 0.9755], ["N", "2i", 0.0937, 0.0254, 0.3154], ["N", "2i", 0.1084, 0.7468, 0.7878], ["N", "2i", 0.1319, 0.4501, 0.442], ["N", "2i", 0.149, 0.1306, 0.9911], ["N", "2i", 0.156, 0.5757, 0.2731], ["N", "2i", 0.1721, 0.2519, 0.6058], ["N", "2i", 0.1782, 0.7499, 0.4896], ["N", "2i", 0.2209, 0.2797, 0.8399], ["N", "2i", 0.2905, 0.6849, 0.9682], ["N", "2i", 0.3129, 0.934, 0.2045], ["N", "2i", 0.32, 0.0739, 0.6934], ["N", "2i", 0.3273, 0.387, 0.0856], ["N", "2i", 0.3248, 0.2222, 0.2913], ["N", "2i", 0.3642, 0.6538, 0.7627], ["N", "2i", 0.3705, 0.0647, 0.4371], ["N", "2i", 0.3736, 0.9215, 0.9031], ["N", "2i", 0.3984, 0.6097, 0.4651], ["N", "2i", 0.4625, 0.3389, 0.7461]], "relaxed_in": "r²SCAN", "starting_structure": "a measured one from the Crystallography Open Database"}, "values": {"mean_charges_e": {"Ba": 1.36, "Nb": 2.16, "N": -1.72}, "charges_of_unlike_sites_e": {"Ba1": 1.36, "Ba2": 1.37, "Ba3": 1.33, "Ba4": 1.4, "Ba5": 1.38, "Ba6": 1.35, "Ba7": 1.37, "Ba8": 1.31, "Ba9": 1.38, "Ba10": 1.36, "Ba11": 1.35, "Ba12": 1.4, "Ba13": 1.33, "Ba14": 1.39, "Ba15": 1.38, "Ba16": 1.38, "N1": -1.7, "N2": -1.74, "N3": -1.74, "N4": -1.72, "N5": -1.67, "N6": -1.75, "N7": -1.72, "N8": -1.73, "N9": -1.72, "N10": -1.74, "N11": -1.74, "N12": -1.67, "N13": -1.72, "N14": -1.74, "N15": -1.73, "N16": -1.69, "N17": -1.69, "N18": -1.71, "N19": -1.71}, "mean_basin_volumes_Å3": {"Ba": 26.1, "Nb": 12.4, "N": 19.3}}, "ground_state": {"method": "r²SCAN", "program": "our DFT code", "energy_above_hull_meV_per_atom": 0, "magnetic_order": "none"}, "run_times": {"this_property": ["Our DFT code, r²SCAN single point with Bader charges (80 atoms, 30 k-points): 2.4 min on 16 vCPUs (AMD EPYC)."]}}